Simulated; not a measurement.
{"formula": "BaCl2F8", "space_group": "I-4", "property": "relaxed structure and formation energy", "method": {"name": "r²SCAN", "program": "dft", "known_error": "On oxides and halides in our tests, it missed measured formation enthalpies by 0.07 eV per atom and volumes by 1% on average. Its competing phases and elements may have used any of our builds. Put on one zero, their energies agreed within 0.13 meV per atom in nine of ten, but about one magnetic run in fifty ended in another state."}, "notes": ["A learned potential took the relaxation's first steps, and DFT finished it. No distortion of lower symmetry was looked for, except any that an order of spins or orbitals brings, so the crystal may be unstable against one.", "The hull is built from a list of measured and predicted phases of these elements, in the same method. Most of those were relaxed by a learned potential and then loosely by DFT, which in a few left the potential's cell as it was.", "A label such as Ba1 counts that element's sites, in the structure's order.", "The formation energy is relative to bcc Ba, Cl₂ molecules and F₂ molecules.", "Our list of phases has no other structure of this formula, so none was compared.", "The gap of a halide in r²SCAN is typically 25 to 35% too narrow, by our tests."], "structure": {"cell": {"a": 9.378, "c": 7.88}, "sites": [["Ba", "2a", 0, 0, 0], ["Ba", "2c", 0, 0.5, 0.25], ["Cl", "8g", 0.1569, 0.2222, 0.6329], ["F", "8g", 0.0152, 0.8094, 0.7171], ["F", "8g", 0.0543, 0.7862, 0.26], ["F", "8g", 0.0985, 0.3824, 0.5381], ["F", "8g", 0.1593, 0.2538, 0.0473]], "relaxed_in": "r²SCAN", "before_relaxation": {"source": "a guess, made by putting other elements into another crystal's structure, and relaxing or resizing it with learned potentials", "space_group": "I-4", "cell": {"a": 9.407, "c": 7.831}, "sites": [["Ba", "2a", 0, 0, 0], ["Ba", "2c", 0, 0.5, 0.25], ["Cl", "8g", 0.1575, 0.2249, 0.6304], ["F", "8g", 0.0162, 0.8017, 0.7096], ["F", "8g", 0.052, 0.7922, 0.2644], ["F", "8g", 0.1074, 0.389, 0.5367], ["F", "8g", 0.1534, 0.2559, 0.0496]]}}, "values": {"formation_energy_eV_per_atom": -1.653, "energy_above_hull_meV_per_atom": 0, "cohesive_energy_eV_per_atom": 2.71, "band_gap_eV": 3.97, "gap_is_direct": false, "least_direct_gap_eV": 4.01, "density_g_per_cm3": 3.45, "volume_Å3_per_atom": 15.75, "magnetic_order": "none", "dimensions_of_bonding": 3, "is_polar": false, "nearest_neighbours_Å": {"Cl–F": 1.77, "Ba–F": 2.69}, "neighbours": {"Ba1": "12 F (4 at 2.83, 4 at 2.86 and 4 at 2.91 Å) [distorted BaF₁₂ cuboctahedron]", "Ba2": "12 F (4 at 2.69, 4 at 2.73 and 4 at 3.18 Å)", "Cl": "4 F (2 at 1.77 and 2 at 1.86 Å)", "F1 and F3": "1 Cl at 1.77 Å and 1 Ba at 2.69 to 2.86 Å", "F2": "1 Cl at 1.86 Å and 2 Ba at 2.73 and 2.91 Å", "F4": "1 Cl at 1.86 Å and 2 Ba at 2.83 and 3.18 Å"}, "lowest_mixture_of_other_formulas": [{"formula": "ClF3", "space_group": "P2_1/c", "share_of_atoms": 0.727, "formation_energy_eV_per_atom": -0.67, "structure_is_from": "the Materials Project"}, {"formula": "BaF2", "space_group": "Fm-3m", "share_of_atoms": 0.273, "formation_energy_eV_per_atom": -4.183, "structure_is_from": "the Materials Project"}], "energy_above_that_mixture_meV_per_atom": -25}, "notes_on_the_results": {"notes": ["Through its 12 F, each Ba shares edges with 4 Ba and 4 Cl, and corners with 4 Cl. Through its 4 F, Cl shares edges with 2 Ba, and corners with 2 Ba.", "No moments survive from a start with parallel spins.", "The band gap is indirect, from the zone-boundary point k = (1, 0, 0) to a point near k = (0, 0, 0.57). The least direct gap lies at a point near k = (0, 0, 0.76). Here k is in the reciprocal axes of the conventional cell."]}, "run_times": {"relaxation_and_ground_state": ["The learned potential PET-MAD, first guess at the structure, which DFT may not use (22 atoms): 12 s on 4 vCPUs (Intel Xeon).", "r²SCAN single point, 2 runs (22 atoms): 21 s (108 k-points) and 29 s (3×3×3 k-mesh, spin-polarised) on 4 vCPUs (AMD EPYC).", "r²SCAN relaxation (22 atoms, 3×3×3 k-mesh, 7 steps): 9 s on 16 vCPUs (AMD EPYC).", "r²SCAN single point with band energies, 3 runs (22 atoms, 3×3×3 k-mesh): from 8 s (bands at 27 k-points) to 12 s (bands at 44 k-points) on 16 vCPUs (AMD EPYC), summing to 31 s.", "Together these used 15 vCPU-minutes."]}}